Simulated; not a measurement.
{"formula": "YPdF5", "space_group": "P-1", "property": "effective masses", "method": {"name": "r²SCAN without spin–orbit coupling or phonons, as the bare bands' conductivity masses, averaged over each edge's carriers at 300 K", "program": "The DFT code and BoltzTraP2 26.3.1"}, "notes": ["A carrier's mass is the harmonic mean over directions.", "The distance to the next band is the least at one k-point, among the states within 0.1 eV of the edge.", "Values are capped at 50 mₑ. A heavier mass is only rough, and the interpolation's noise can make it far too light.", "Coordinates of k are in the reciprocal axes of the conventional cell.", "The remaining notes are on the crystal's structure and ground state.", "In our tests on compounds of Rh, Ir, Pd, Pt or Au with oxygen or a halogen, the gap in r²SCAN was typically 30 to 50% narrower than HSE06's, which may itself be too wide."], "caution": "Some of these results are doubtful; see the notes after them.", "structure": {"cell": {"a": 4.328, "b": 5.084, "c": 5.772, "alpha": 91.44, "beta": 99.17, "gamma": 112.69}, "sites": [["Y", "1a", 0, 0, 0], ["Pd", "1g", 0, 0.5, 0.5], ["F", "1d", 0.5, 0, 0], ["F", "2i", 0.1348, 0.3835, 0.8108], ["F", "2i", 0.1769, 0.2512, 0.3439]], "relaxed_in": "r²SCAN", "starting_structure": "a calculated one from the Alexandria database"}, "values": {"electron_mass_mₑ": 2.6, "electron_masses_by_direction_mₑ": {"at 21° from c": 1.5, "at 22° from b": 2.0, "at 2° from the normal to the bc plane": "over 50"}, "electron_density_of_states_mass_mₑ": 4.8, "effective_density_of_conduction_states_at_300_K_per_cm3": 2.6e+20, "conduction_bottom_at": "Γ", "distance_to_the_next_conduction_band_eV": 2.95, "hole_mass_mₑ": 14, "hole_masses_by_direction_mₑ": {"at 10° from the normal to the bc plane": 6.5, "at 16° from b": 21, "at 13° from c": "over 50"}, "hole_density_of_states_mass_mₑ": 13, "effective_density_of_valence_states_at_300_K_per_cm3": 1.2e+21, "valence_top_at": "zone-boundary point k = (0, 0.5, 0)", "distance_to_the_next_valence_band_eV": 0.21}, "ground_state": {"method": "r²SCAN", "program": "dft", "energy_above_hull_meV_per_atom": 117, "magnetic_order": "none"}, "notes_on_the_results": {"notes": ["Electrons, whose edge lies at Γ: 1.52 mₑ at 21° from c, 2.00 at 22° from b and 65 at 2° from the normal to the bc plane, with a harmonic mean of 2.56. Their density-of-states mass, with all bands and valleys, is 4.76 mₑ. At the edge's own wavevector, the next band lies 2.95 eV higher. Among the states within 0.1 eV of the edge, that vertical distance is no smaller.", "Holes, whose edge lies at the zone-boundary point k = (0, 0.5, 0): 6.49 mₑ at 10° from the normal to the bc plane, 21.3 at 16° from b and 57 at 13° from c, with a harmonic mean of 13.7. Their density-of-states mass, with all bands and valleys, is 13.0 mₑ. At the edge's own wavevector, the next band lies 0.33 eV lower. Among the states within 0.1 eV of the edge, that vertical distance falls to about 0.21 eV.", "The gap of these bands, 1.83 eV, is well under HSE06's with spin–orbit coupling, 3.71, so their edges may be other states than the real ones, or have other shapes."], "on_the_method": {"known_error": "We have no test on bands as narrow as its holes', whose masses depend strongly on the functional, and whose real carriers often hop as small polarons."}}, "run_times": {"this_property": ["r²SCAN single point with band energies (7 atoms, 80 k-points, bands at 242 k-points): 12 s on 4 vCPUs (AMD EPYC).", "r²SCAN single point with band energies, 4 runs (7 atoms, 80 k-points): from 4 s (bands at 266 k-points) to 6 s (bands at 320 k-points) on 16 vCPUs (AMD EPYC), summing to 19 s.", "BoltzTraP2, band interpolation and Boltzmann transport (7 atoms, 4 bands, 770 irreducible k-points): 17 s on 4 vCPUs (AMD EPYC).", "Together these used 7.0 vCPU-minutes."]}}